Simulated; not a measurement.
{"step": "(Cp)* → cyclo[CCHCHCHCH]* + H*", "abbreviations": {"Cp": "cyclopentadienyl, C5H5"}, "face": "θ-CuAl₂(001)", "about": "Part of a network of reactions for the thermal atomic layer deposition of CuAl2 on itself. The slab was cut from the crystal at rev-vdW-DF2's lattice (a = 6.044, c = 4.870 Å), and is 7.1 Å thick, with its lowest 55% of atoms held and Al outermost. In rev-vdW-DF2 it had the lowest surface energy of 29 endings of 9 low-index faces that aren't polar, each in its smallest cell, at chemical potentials midway between those of the film's equilibria with its two neighbouring solids. In rev-vdW-DF2's tests of this slab with Cl, CO and an adatom, a finer k-mesh than the energies' moved an energy of adsorption by up to 0.07 eV (5.8%), a wider cell (where the site was the same) by 0.02 eV (1.8%), and more held layers by 0.10 eV (8.0%), where the percentages are of those energies' mean size. The film is taken to be this form of the crystal, though it may grow in another, or be amorphous.", "method": "Plane-wave PAW DFT in our DFT code. rev-vdW-DF2 made the structures and vibrations, from starts that learned potentials proposed, and r²SCAN+rVV10, optB88-vdW and RPBE are single points on those structures. optB88-vdW is close kin to rev-vdW-DF2, so their agreement shows little, and RPBE has no dispersion, so it binds large fragments too weakly. A star marks what is adsorbed. Each fragment is alone in its cell on a clean face, where a film that grows is crowded and rough. Energies are electronic, with no zero-point energy unless they say so. The slab is Al64Cu24, with its lowest 48 atoms held, in a cell of 1.46 nm² by 25 Å, with a dipole correction. Its k-mesh is 3×3 for structures and 3×3 for energies, which are extrapolated from a Gaussian smearing of 0.2 eV. Each energy had a search for lower electronic states. rev-vdW-DF2's also tested for a magnet, and the other methods have spin only where it found one. Wavenumbers are with the slab held still, so by the reduced mass the stretch of a bond to one of its atoms is too low, by up to about half where that atom is much the lighter. Reactants and products are each at their lowest found, and apart, from runs that aren't among those timed here. Atoms count as bonded within 1.22 times the sum of their covalent radii plus 0.1 Å, and hollows of different stacking aren't told apart.", "search": "The learned potential PET-MAD began 18 scans and 40 guesses with the bonds half made, and refined the lowest, which it also tried at 24 other places. Another learned potential climbed from 32 copies of the lowest tops. DFT tried 3 of the lowest paths, and a lower one may exist. Moves between sites and conformers are taken to be faster than the step. One calculator jumped between all these structures, which is the likely cause of any warning on its trajectory's energy.", "known_errors": ["Against 15 barriers of small molecules on Ru, Rh, Ir and NiAl, derived from measurements (three are those of functionals that match molecular beams, one of them RPBE), the mean absolute error was 0.41 eV (46% of the mean size) in rev-vdW-DF2, 0.50 (55%) in r²SCAN+rVV10, 0.35 (39%) in optB88-vdW and 0.16 (18%) in RPBE. On average rev-vdW-DF2 put the 7 from the gas 0.56 eV (77%) too low, the 5 splittings on the surface 0.29 eV (31%) too low and the 3 recombinations 0.28 eV (22%) too high. In rev-vdW-DF2, 29 differences between them of over 0.2 eV (0.87 on average) were 58% off, and 86% had the right sign. So rev-vdW-DF2 missed our pass mark (0.2 eV and 25%, with differences under 50% off and 85% right in sign). RPBE met it. Trends between faces are barely tested. No measured case had a halogen, a precursor or a large ligand, or was on Mo or a silicide.", "A random 162 steps were searched again on PET-MAD alone, about three times as hard and from another seed. In rev-vdW-DF2 its top was over 0.1 eV lower (about 14% of a typical barrier) in 24, and that much higher in 11. Only 10 of the lower ones were converged saddles that lead to the products, and those were at most 0.5 eV lower.", "As a test of the program alone, VASP made r²SCAN+rVV10 single points on the same structures for 1099 steps of smaller fragments without spin. Its barriers differed from our DFT code's by a mean 0.004 eV (0.6% of their mean size), and by at most 0.03."], "outcome": "The top is a saddle that was converged on DFT's forces, with a negative curvature along its mode. DFT relaxations from its two sides gave the structures before and after it. Those could stop at 0.05 eV/Å, so either may be a shelf and no true minimum.", "top_above_the_reactants_eV": {"rev-vdW-DF2": 1.34, "r²SCAN+rVV10": 1.23, "optB88-vdW": 1.34, "RPBE": 1.53, "range": "0.30 eV, 22% of their mean size (0.11 eV without RPBE)"}, "reaction_energy_eV": {"rev-vdW-DF2": 0.01, "r²SCAN+rVV10": -0.12, "optB88-vdW": -0.06, "RPBE": 0.08, "range": "0.20 eV, of values near zero (0.13 eV without RPBE)", "signs": "differ, but only by RPBE's"}, "rates": {"about": "By transition-state theory, at kT/h over the highest in free energy of the top and the two sides, with no tunnelling, diffusion or count of equivalent paths. Where two fragments meet, a constant is per site, and is to be multiplied by both coverages. The adsorbate's atoms vibrate harmonically on a rigid slab, with imaginary modes and those under 50 cm⁻¹ raised to that, which understates the entropy of what is loosely bound.", "°C": [200, 300, 400], "forward": {"rev-vdW-DF2_zero_point_change_to_the_top_eV": -0.2, "rev-vdW-DF2_prefactor_over_the_top_at_300_°C_per_s": "4.6e+11", "log10_rate_constant_per_s": {"rev-vdW-DF2": [-0.6, 1.6, 3.1], "r²SCAN+rVV10": [0.6, 2.6, 4.0], "optB88-vdW": [-0.6, 1.6, 3.1], "RPBE": [-2.6, -0.1, 1.7], "range": [3.2, 2.7, 2.3], "range_without_RPBE": [1.2, 1.0, 0.9]}}, "backward": {"rev-vdW-DF2_zero_point_change_to_the_top_eV": -0.06, "rev-vdW-DF2_prefactor_over_the_top_at_300_°C_per_s": "3.1e+12", "log10_rate_constant_per_s": {"rev-vdW-DF2": [-1.1, 1.2, 2.9], "r²SCAN+rVV10": [-1.4, 1.1, 2.8], "optB88-vdW": [-1.8, 0.7, 2.4], "RPBE": [-2.4, 0.2, 2.1], "range": [1.3, 1.0, 0.8], "range_without_RPBE": [0.7, 0.5, 0.5]}}}, "in_rev-vdW-DF2": {"apart": {"(Cp)*": "C to 1 Al", "cyclo[CCHCHCHCH]*": "C to 2 Al; C to 1 Al (×2)", "H*": "H to 1 Al"}, "along_the_path": {"before": {"eV_against_the_top_on_the_structures_mesh": -0.36, "parting_C3–H4_Å": 1.14, "bonded": "C to 1 Al (×3)"}, "top": {"eV_against_the_top_on_the_structures_mesh": 0.0, "parting_C3–H4_Å": 1.56, "bonded": "C to 1 Al (×2); C to 2 Al; H to 2 Al"}, "after": {"eV_against_the_top_on_the_structures_mesh": -1.05, "parting_C3–H4_Å": 3.13, "bonded": "C to 1 Al (×3); H to 2 Al"}}, "at_the_top": {"bonds_to_the_slab_Å": {"C1–Al(s)": [2.07], "C3–Al(s)": [1.99, 2.53], "H4–Al(s)": [1.92, 1.93], "C5–Al(s)": [2.1]}, "own_bonds_Å": {"C1–C3": 1.49, "C3–C5": 1.49, "C5–C7": 1.47, "C1–C9": 1.47, "C7–C9": 1.36}, "bader_charge_e": -2.11, "bader_charges_e": {"C1": -0.5, "C3": -0.65, "C5": -0.5, "C7": -0.05, "C9": -0.06}, "work_function_eV": {"clean": 4.06, "with_it": 4.0}, "largest_move_of_a_slab_atom_Å": 0.6, "wavenumbers_cm-1": "974i 103 125 209 235 285 326 566 579 711 734 756 788 807 825 879 969 983 1015 1075 1083 1121 1208 1247 1325 1495 2958 2998 3096 3116", "structure_Å": "C1 0.00 0.00 2.09; H2 -0.75 -0.76 2.32; C3 1.31 -0.38 1.48; H4 1.10 -0.13 -0.04; C5 2.28 0.64 1.97; H6 3.29 0.29 2.22; C7 1.57 1.48 2.95; H8 2.03 2.29 3.50; C9 0.26 1.10 3.02; H10 -0.51 1.57 3.63; Al(s) -0.56 0.80 0.26; Al(s) 2.00 -1.81 0.28; Al(s) 2.81 1.63 0.20"}}, "run_times": ["a search for a fragment's poses with the learned potential PET-MAD (98 atoms): 748 s on 16 vCPUs (AMD EPYC).", "a search for a step's saddles with the learned potential PET-MAD (98 atoms): 1,491 s on 16 vCPUs (Intel Xeon).", "rev-vdW-DF2 search for a saddle and its ends in our DFT code, with the learned potential PET-MAD choosing the steps (98 atoms): 1,506 s on 16 vCPUs (Intel Xeon).", "rev-vdW-DF2 relaxation of a slab in our DFT code (88 atoms): 45 s on 16 vCPUs (AMD EPYC).", "rev-vdW-DF2 single point on a slab in our DFT code, with a search for lower electronic states, 3 runs (88 to 98 atoms): 29 to 281 s each on 16 vCPUs (AMD EPYC).", "r²SCAN+rVV10 single point on a slab in our DFT code, with a search for lower electronic states, 2 runs (88 to 98 atoms): 112 to 190 s each on 16 vCPUs (AMD EPYC).", "optB88-vdW single point on a slab in our DFT code, with a search for lower electronic states, 2 runs (88 to 98 atoms): 32 to 42 s each on 16 vCPUs (AMD EPYC).", "RPBE single point on a slab in our DFT code, with a search for lower electronic states, 2 runs (88 to 98 atoms): 34 to 35 s each on 16 vCPUs (AMD EPYC).", "searches for saddles and their ends with a learned potential, and not DFT (98 atoms): 32 s on one shared H100.", "rev-vdW-DF2 force constants of an adsorbate by finite differences in our DFT code, 2 runs (98 atoms): 641 to 1,670 s each on 16 vCPUs (AMD EPYC)."]}